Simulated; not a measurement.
{"formula": "Ba2YInS5", "space_group": "Cmc2_1", "property": "electric field gradients and quadrupole couplings", "method": {"name": "r²SCAN+rVV10", "program": "dft", "known_error": "In our tests on 74 crystals, 83 quadrupole couplings of various elements lay typically 10% from the measured ones, and within 25% four times in five, though small ones can be far off."}, "notes": ["The gradients are for atoms at rest. Vzz is the tensor's principal value of largest size. A coupling is the size of eQVzz/h, for the isotope's tabulated quadrupole moment Q (Stone, IAEA, INDC(NDS)-0833, 2021). A site's number counts its element's sites in the structure's order.", "Spin–orbit coupling is left out, which can move the gradients at and beside In. In our tests it moved some heavy elements' by next to nothing, and Bi's in Bi₂Se₃ by over half.", "The remaining notes are on the crystal's structure and ground state.", "The gap in r²SCAN+rVV10 is typically 20 to 30% too narrow, by our tests."], "caution": "Some of these results are doubtful; see the notes after them.", "values": {"sites": {"Ba1": {"Vzz_1e21_V_per_m2": -7.66, "asymmetry": 0.18, "isotope": "137Ba", "quadrupole_coupling_size_MHz": 43.7, "highest_NQR_line_MHz": 22.0}, "Ba2": {"Vzz_1e21_V_per_m2": -3.34, "asymmetry": 0.66, "isotope": "137Ba", "quadrupole_coupling_size_MHz": 19.0, "highest_NQR_line_MHz": 10.2}, "Y": {"Vzz_1e21_V_per_m2": 2.18, "asymmetry": 0.91}, "In": {"Vzz_1e21_V_per_m2": 11.8, "asymmetry": 0.77, "Vzz_axis": "towards a neighbouring S", "isotope": "115In", "quadrupole_coupling_size_MHz": 220, "highest_NQR_line_MHz": 34.9}, "S1": {"Vzz_1e21_V_per_m2": 8.88, "asymmetry": 0.95, "isotope": "33S", "quadrupole_coupling_size_MHz": 14.9, "highest_NQR_line_MHz": 8.5}, "S2": {"Vzz_1e21_V_per_m2": 1.49, "asymmetry": 0.65, "isotope": "33S", "quadrupole_coupling_size_MHz": 2.5, "highest_NQR_line_MHz": 1.33}, "S3": {"Vzz_1e21_V_per_m2": 5.39, "asymmetry": 0.41, "isotope": "33S", "quadrupole_coupling_size_MHz": 9.05, "highest_NQR_line_MHz": 4.65}, "S4": {"Vzz_1e21_V_per_m2": 1.25, "asymmetry": 0.72, "isotope": "33S", "quadrupole_coupling_size_MHz": 2.09, "highest_NQR_line_MHz": 1.13}, "S5": {"Vzz_1e21_V_per_m2": 11.8, "asymmetry": 0.03, "isotope": "33S", "quadrupole_coupling_size_MHz": 19.8, "highest_NQR_line_MHz": 9.92}}}, "structure": {"cell": {"a": 4.12, "b": 17.97, "c": 12.887}, "sites": [["Ba", "4a", 0, 0.115, 0], ["Ba", "4a", 0, 0.1343, 0.3705], ["Y", "4a", 0, 0.2121, 0.6645], ["In", "4a", 0, 0.4518, 0.2411], ["S", "4a", 0, 0.0508, 0.6323], ["S", "4a", 0, 0.2893, 0.0269], ["S", "4a", 0, 0.3154, 0.3087], ["S", "4a", 0, 0.3581, 0.6821], ["S", "4a", 0, 0.4944, 0.9116]], "relaxed_in": "r²SCAN+rVV10", "starting_structure": "a calculated one from the Alexandria database"}, "ground_state": {"method": "r²SCAN+rVV10", "program": "dft", "energy_above_hull_meV_per_atom": 5, "magnetic_order": "none"}, "notes_on_the_results": {"notes": ["By Löwdin's projections, In's p orbital along the axis of Vzz holds 0.49 electrons, and the two across it 0.54 each on average. These counts move charge from anions to cations, so they compare only between sites with like neighbours, and to about 0.03 electron. In our tests an imbalance of under 0.2 electron followed the gradient poorly.", "Where the asymmetry is near 1, Vzz's sign and axis say little."]}, "run_times": {"this_property": ["r²SCAN+rVV10 single point with electric field gradients (18 atoms, 120 k-points): 15 s on 16 vCPUs (AMD EPYC).", "r²SCAN+rVV10 single point (18 atoms, 120 k-points): 24 s on 16 vCPUs (AMD EPYC).", "Together these used 10 vCPU-minutes."]}}